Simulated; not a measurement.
{"material": "amorphous Ta₃₄Zr₃₀Y₂₀Sc₁₆ oxide", "nominal_atomic_percent": {"O": 66.56, "Sc": 5.35, "Ta": 11.37, "Y": 6.69, "Zr": 10.03}, "how_its_cells_were_made": "The learned potential PET-MAD-S 1.6 cooled 6 melts of about 100 atoms (starting temperature 4300 to 4500 K) at 95 to 99 K/ps, with its pressure corrected to DFT's, to 45% of their starting temperature, and then to 300 K in a few ps. VASP, in r²SCAN+rVV10 without spin, then relaxed each glass's atoms and volume at 0 K. Springs kept the hot anions from pairing. So fast a quench leaves more disorder than a real glass has, and the composition may really crystallise or unmix.", "cell": "Number 1 of 6. One cell's values scatter about the glass's.", "atoms_in_the_cell": {"O": 68, "Sc": 5, "Ta": 12, "Y": 7, "Zr": 10}, "structure": {"method": "A learned potential's quench, last relaxed in r²SCAN+rVV10 by our DFT code.", "cubic_cell_side_angstrom": 10.941, "positions_angstrom": {"O": [[6.2, 2.89, 0.65], [2.07, 3.97, 5.96], [0.87, 1.68, 10.18], [6.6, 5.67, 8.37], [10.12, 3.52, 10.65], [2.12, 0.67, 1.94], [8.5, 8.54, 10.64], [5.16, 0.29, 4.23], [4.84, 0.76, 1.57], [3.92, 7.59, 6.83], [5.55, 7.43, 10.39], [2.66, 2.87, 3.59], [3.21, 10.92, 9.77], [6.88, 5.45, 0.42], [0.15, 3.56, 2.4], [0.83, 10.12, 8.84], [3.52, 5.31, 3.98], [10.56, 10.09, 0.13], [10.09, 0.88, 2.71], [6.2, 8.26, 8.3], [7.11, 9.68, 6.23], [7.63, 2.11, 3.65], [0.65, 6.85, 6.62], [8.85, 7.56, 8.17], [0.37, 7.54, 9.38], [7.27, 6.58, 5.77], [10.93, 7.53, 1.23], [6.86, 3.66, 5.8], [2.56, 3.19, 0.75], [7.96, 3.43, 8.45], [4.5, 4.37, 1.68], [5.1, 2.0, 9.71], [9.54, 7.26, 4.8], [9.06, 5.65, 10.01], [3.05, 6.46, 1.48], [4.34, 2.29, 6.47], [6.03, 6.19, 3.19], [8.53, 4.97, 3.59], [4.66, 5.22, 6.2], [0.23, 9.12, 3.52], [8.53, 3.55, 1.61], [1.73, 1.48, 7.47], [2.68, 7.77, 4.64], [0.26, 0.75, 5.29], [10.07, 9.58, 7.03], [4.67, 10.65, 7.47], [5.22, 8.35, 4.53], [2.4, 9.14, 0.62], [2.73, 0.2, 4.29], [4.44, 5.17, 10.09], [4.99, 8.51, 1.55], [10.03, 1.49, 7.65], [7.97, 1.63, 10.28], [7.89, 8.76, 3.6], [9.39, 4.94, 6.88], [8.23, 10.51, 8.71], [9.95, 3.0, 4.88], [1.89, 9.78, 6.4], [1.13, 5.2, 0.42], [3.19, 7.67, 9.52], [7.4, 10.76, 1.39], [8.53, 6.98, 1.94], [5.88, 10.45, 10.0], [0.62, 4.4, 8.57], [2.94, 3.18, 9.29], [6.94, 1.18, 7.18], [5.01, 2.76, 3.93], [0.84, 5.86, 3.28]], "Sc": [[4.24, 9.17, 10.65], [8.6, 8.35, 6.25], [10.37, 6.06, 8.3], [6.37, 1.78, 5.19], [4.77, 6.67, 8.55]], "Ta": [[7.89, 6.74, 3.7], [1.01, 3.53, 10.24], [8.31, 1.57, 8.36], [6.37, 0.89, 0.28], [3.7, 1.3, 3.1], [7.52, 4.99, 6.84], [6.44, 10.05, 7.93], [3.75, 3.73, 5.34], [4.3, 3.49, 10.79], [4.25, 6.81, 5.01], [0.54, 0.03, 7.01], [9.54, 2.66, 3.14]], "Y": [[1.89, 8.15, 7.83], [3.93, 9.81, 5.57], [10.1, 5.44, 1.56], [6.11, 9.72, 2.92], [0.18, 3.26, 6.62], [9.36, 9.07, 1.73], [6.57, 3.91, 2.69]], "Zr": [[0.79, 0.04, 3.51], [1.62, 7.31, 0.23], [7.52, 7.0, 9.87], [8.07, 3.86, 10.59], [2.26, 4.61, 2.35], [1.48, 10.9, 10.9], [3.59, 1.45, 8.35], [5.07, 6.43, 1.19], [0.62, 7.3, 4.58], [9.89, 9.2, 9.27]]}}, "density": {"method": "The volume that VASP's r²SCAN+rVV10 gave after the learned potential's quench.", "known_error": "It was 4% from the measured density (root mean square) in 45 oxide glasses and dense films.", "g_per_cm3": 6.36}, "thermal_conductivity": {"method": "Calculated by the harmonic theory of Allen and Feldman, in r²SCAN+rVV10 without spin, by our plane-wave PAW DFT code. That relaxed the cell's atoms again at its volume, to 0.003 eV/Å, and found its force constants by perturbation theory, at 500 eV and Γ. They were interpolated to 4×4×4 wavevectors, with the long-ranged forces of the Born charges. A mode's diffusivity sums its couplings to the others by the heat flux, and we gave that sum's delta function a Gaussian's standard deviation of 1.1 meV, which is four spacings of the lower half of the modes. The modes have Bose–Einstein statistics, and the structure is frozen at every temperature. Anharmonicity, the long free paths of sound waves, any electrons' heat and a film's interfaces are left out.", "known_error": "It usually reads low, and it failed its check on films. For about 55 bulk oxide glasses at room temperature, it gave a median 0.8 of the measured value, and 0.65 to 1.1 for eight in ten. About a quarter of those were measured as diffusivities, which we multiplied by our own heat capacities. For 19 oxide and nitride films the median was 0.8 too, but that range was 0.5 to 1.6, and it predicted the changes between one laboratory's films no better than assuming none. In–Zn and In–Ga–Zn oxides read 0.45 to 0.75, and no oxide of Hf or Zr could be checked. Other temperatures are nearly unchecked, and the cold values can be much lower still, as Si₃N₄'s was at 100 K.", "at_300_k_w_per_m_k": 0.864, "along_x_y_and_z_at_300_k_w_per_m_k": [0.933, 0.89, 0.768], "by_temperature_w_per_m_k": {"100 K": 0.419, "150 K": 0.591, "200 K": 0.714, "250 K": 0.802, "300 K": 0.864, "400 K": 0.941, "500 K": 0.984, "600 K": 1.01}}, "dielectric_response": {"method": "Perturbation theory in r²SCAN+rVV10 by our DFT code, on a shifted 2×2×2 mesh, with the ions' part from the harmonic modes at Γ. One soft mode can dominate that part in a cell.", "known_error": "These weren't themselves checked against measurements. In 356 oxide cells both constants were a median 2% above those of a method in VASP, whose static constant erred by about 25% against measured oxides. That one was 1.6 to 1.8 times too high for five of nine films with much La or Zr, and only 0.4 to 0.6 of the four highest measured constants, those of Nb₂O₅, SrTa₂O₆, LaLuO₃ and a bismuth borate.", "electronic_dielectric_constant": 4.41, "static_dielectric_constant": 18.9, "mean_born_charges_e": {"O": -2.48, "Sc": 4.04, "Ta": 5.75, "Y": 3.93, "Zr": 5.22}}, "run_times": ["r²SCAN+rVV10 relaxation, perturbation theory with a field and Allen–Feldman sums in our DFT code (102 atoms): 548 s on 16 vCPUs (AMD EPYC)."]}